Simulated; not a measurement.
{"molecule": "Ga(NMe2)", "what": "How (dimethylamido)gallium ionises, takes up an electron and breaks into ions, in the gas", "formula": "C2H6GaN", "ligands": {"NMe2": "dimethylamido"}, "about": "Each species is calculated as one molecule in vacuum, in its lowest form found. Molecules are chosen to fill series, and some have never been made.", "series": ["The ions of M(NMe2), in the gas", "The ions of GaX, in the gas", "The ions of GaHₙ(NMe2), in the gas", "The ions of GaMeₙ(NMe2), in the gas", "The ions of GaClₙ(NMe2), in the gas", "The ions of Ga(NMe2)ₙ, in the gas", "Ions by the loss of NMe2 from M(NMe2), in the gas", "Ions by the loss of X from GaX, in the gas", "Ions by the loss of NMe2 from GaHₙ(NMe2), in the gas", "Ions by the loss of NMe2 from GaMeₙ(NMe2), in the gas", "Ions by the loss of NMe2 from GaClₙ(NMe2), in the gas", "Ions by the loss of NMe2 from Ga(NMe2)ₙ, in the gas"], "method": {"program": "PySCF 2.15.1, with density fitting. Our own code converges most of its orbitals, by direct minimisation, moves the atoms, and does some of its sums in a faster order.", "structures": "Relaxed in ωB97X-D3(BJ) and def2-TZVP (def2-SVP on C and H past 12 atoms), with core potentials beyond Kr, and with diffuse s and p functions for an anion. Differences of its forces gave the harmonic vibrations. Hirshfeld's charges and spins rest on spherical, spin-restricted Hartree–Fock atoms in their ground configurations, with fractional fillings.", "search": "A neutral's shapes, conformers and spins were searched with the learned potential OrbMol-v2, and then with DFT. Each ion was relaxed in its likely spins, first in def2-SVP, from the neutral's structure, from forms that the potential proposed and, with up to 8 atoms, from stretched and bent ones. NMe2⁺ also started with a hydrogen moved on to the radical's N, O or S. An ion is given in the lowest form that any start reached, even if its bonds changed. Other isomers weren't searched for, and may lie lower.", "energies": "Differences of single points on those structures, with all electrons and scalar relativity (X2C), in x2c-TZVPPall with diffuse s, p and d functions (on H, x2c-TZVPall with a diffuse s). Each electronic state is the lowest found in ωB97X-D3(BJ), and the other methods start from it. Open shells are unrestricted, and so is a singlet where that was found to lower it. The main method is ωB97M-V, whose VV10 term is added after convergence, and B2GP-PLYP is a double hybrid. Each species has the spin that is lowest in ωB97M-V, unless all three other functionals put another lower. PBE0, and r²SCAN more so, tend to spread a hole or an extra electron too widely, which makes such ions too stable. An anion counts only if it holds its electron, in ωB97M-V and at its own structure, since the energy of one that doesn't depends on the basis.", "CCSD(T)": "On BHandHLYP's determinant of the same state, in x2c-QZVPPall with diffuse s to f functions (on H, x2c-TZVPPall with diffuse s and p). The empty orbitals are cut to the natural ones with fillings over about 10⁻⁴, and MP2 adds the rest. The valence is correlated, with the outer core of groups 1 to 12 and the filled d shell of groups 13 and 14. It isn't extrapolated to a complete basis.", "shared_terms": "Every method's value includes the same spin–orbit shift, from two-component X2C with Boettger's screening, in a split-valence basis, with 30% exact and 70% non-collinear Slater exchange, whose spin part is scaled where a transition metal's spin would otherwise change. In tests that scaling itself lowered a state by up to 0.14 eV (2% of an ionisation energy), and which states had it isn't recorded. The shift can also miss much of a degenerate level's lowering, which matters most in small radicals of heavy metals. Adiabatic values and thresholds are for 0 K, with the same unscaled zero-point energies. Vertical ones have none. An affinity is positive where the anion lies below the neutral.", "neutrals_whose_search_was_refined_in_PBE0-D3(BJ)_in_dft": ["Ga(NMe2)", "NMe2"]}, "checks_against_measurements": ["On 58 measured vertical ionisation energies of main-group molecules (all closed-shell, and mostly halides, hydrides and organics), ωB97M-V is off by a mean of 0.14 eV (1.3%), which passes the limit of 3% that was set beforehand, as do its trends. Its mean signed error is -0.7%, and its largest is 0.64 eV. Its differences between related molecules are 8% off, and 123 of the 123 that are clearly not zero have the right sign. The other methods' mean errors are PBE0-D3(BJ) 2.6% on 58, r²SCAN-D4 3.9% on 58, B2GP-PLYP-D3(BJ) 1.5% on 58, CCSD(T) 0.8% on 57.", "On 34 measured adiabatic ionisation energies of main-group molecules (mostly small hydrides, halides and alkyls, and none of Ga, In, Sn or Zn), ωB97M-V is off by a mean of 0.16 eV (1.6%), which passes the limit of 3% that was set beforehand, as do its trends. It had no case like this one, so this counts as unchecked.", "On 16 measured thresholds of dissociative ionisation (of halomethanes, three hydrides and three carbonyls), ωB97M-V is off by a mean of 0.25 eV (2.1%), which passes the limit of 3% that was set beforehand, as do its trends. It had no case like this one, so this counts as unchecked.", "Vertical affinities and the other thresholds have no check of their own."], "check_of_the_search": "120 of these molecules, of up to 25 atoms, were drawn at random and calculated again from other starts, with twice the search. Of 63 main-group ones, 59 kept their ionisation energies and adiabatic affinity within 0.05 eV (about 0.5% of an ionisation energy), and in 1 a value changed by over 0.2 eV or only one search found the ion. Of 57 with a transition metal, 54 kept their ionisation energies and adiabatic affinity within 0.05 eV (about 0.5% of an ionisation energy), and in none a value changed by over 0.2 eV or only one search found the ion.", "check_in_a_second_code": "Psi4 1.11 repeated ωB97M-V's single points for 56 small molecules drawn at random, from its own first guess and with no search for the electronic state. Of 99 adiabatic ionisation energies and affinities, 88 agree within 0.02 eV (about 0.2% of an ionisation energy, or 1% of an affinity), and 9 differ by over 0.1 eV. In 8 of those Psi4's total energies are the higher, as they would be if it stopped in a higher state. The median difference is 0.3 meV. ", "doubts": ["One determinant may give only part of the spin–orbit lowering of the free Ga⁻, so thresholds that produce it may be too high."], "ionisation": {"vertical_ionisation_energy": {"eV": {"ωB97M-V": 7.93, "PBE0-D3(BJ)": 7.84, "r²SCAN-D4": 7.82, "B2GP-PLYP-D3(BJ)": 7.98, "CCSD(T)": 8.05}, "agreement": "They agree on its sign, and span 0.23 eV (3% of ωB97M-V's).", "of_which_eV": {"spin–orbit": 0.0}}, "adiabatic_ionisation_energy": {"eV": {"ωB97M-V": 7.37, "PBE0-D3(BJ)": 7.29, "r²SCAN-D4": 7.32, "B2GP-PLYP-D3(BJ)": 7.43, "CCSD(T)": 7.52}, "agreement": "They agree on its sign, and span 0.23 eV (3% of ωB97M-V's).", "of_which_eV": {"zero-point": -0.06, "spin–orbit": 0.0}}, "the_ion's_relaxation_from_the_neutral's_structure_in_ωB97M-V_eV": -0.51, "the_orbital_that_is_emptied_in_ωB97M-V": {"percent_on": {"N 2p": 70, "H 1s": 18, "Ga 4p": 8}, "rms_radius_Å": 1.5, "without_that_electron_it_is_a": "doublet"}}, "attachment": {"notes": ["At the neutral's structure, Ga(NMe2)⁻ isn't bound in these calculations, so no vertical affinity is given.", "The lowest form found of Ga(NMe2)⁻ doesn't hold its electron in ωB97M-V."]}, "breaking": {"a_threshold_is": "The least energy that an electron has to bring, for two parts at rest in their lowest forms. An ion can appear later than that, since no barrier or rate of breaking is calculated, and attachment happens only at the molecule's resonances, which aren't calculated either. A negative threshold means that the step gives out energy. To break a bond into neutrals or an ion pair, an electron usually has to excite the molecule first, which can take several eV more than the energy given. Only the breaks that are listed were calculated, and another, such as one within a ligand or the loss of H2 or HX, may need less.", "breaks": [{"parts": [{"species": "Ga", "name": "gallium atom", "spins": {"Ga": "doublet", "Ga⁺": "singlet", "Ga⁻": "triplet"}, "in_ωB97M-V_eV": {"adiabatic ionisation energy": 5.92, "adiabatic electron affinity": 0.18}}, {"species": "NMe2", "name": "dimethylaminyl radical", "spins": {"NMe2": "doublet", "NMe2⁺": "singlet", "NMe2⁻": "singlet"}, "in_ωB97M-V_eV": {"adiabatic ionisation energy, to NMe2⁺ (rearranged)": 5.76, "adiabatic electron affinity": 0.47}, "notes": ["NMe2⁺ has 1 stretched or broken C–H bond (1.97 Å) and 1 new N–H contact at a bonding distance (1.02 Å).", "In the search's def2-SVP, the lowest form with the neutral's bonds is a triplet 3.2 eV higher, which may not be a minimum."]}], "thresholds": [{"bond dissociation energy at 0 K": "Ga(NMe2) → Ga + NMe2", "eV": {"ωB97M-V": 3.06, "PBE0-D3(BJ)": 3.0, "r²SCAN-D4": 2.98, "B2GP-PLYP-D3(BJ)": 3.2, "CCSD(T)": 3.19}, "agreement": "They agree on its sign, and span 0.22 eV (7% of ωB97M-V's).", "of_which_eV": {"zero-point": -0.1, "spin–orbit": -0.07}}, {"dissociative ionisation": "e⁻ + Ga(NMe2) → Ga⁺ + NMe2 + 2 e⁻", "eV": {"ωB97M-V": 8.98, "PBE0-D3(BJ)": 9.04, "r²SCAN-D4": 9.14, "B2GP-PLYP-D3(BJ)": 9.15, "CCSD(T)": 9.16}, "agreement": "They agree on its sign, and span 0.18 eV (2% of ωB97M-V's).", "of_which_eV": {"zero-point": -0.1, "spin–orbit": 0.0}, "dissociation_energy_of_Ga(NMe2)⁺_into_these_in_ωB97M-V_eV": 1.61}, {"dissociative ionisation": "e⁻ + Ga(NMe2) → Ga + NMe2⁺ (rearranged) + 2 e⁻", "eV": {"ωB97M-V": 8.82, "PBE0-D3(BJ)": 8.89, "r²SCAN-D4": 8.97, "B2GP-PLYP-D3(BJ)": 8.93, "CCSD(T)": 8.92}, "agreement": "They agree on its sign, and span 0.15 eV (2% of ωB97M-V's).", "of_which_eV": {"zero-point": 0.05, "spin–orbit": -0.07}, "dissociation_energy_of_Ga(NMe2)⁺_into_these_in_ωB97M-V_eV": 1.45}, {"dissociative attachment": "e⁻ + Ga(NMe2) → Ga⁻ + NMe2", "eV": {"ωB97M-V": 2.89, "PBE0-D3(BJ)": 2.67, "r²SCAN-D4": 2.56, "B2GP-PLYP-D3(BJ)": 3.03, "CCSD(T)": 2.93}, "agreement": "They agree on its sign, and span 0.47 eV (16% of ωB97M-V's).", "of_which_eV": {"zero-point": -0.1, "spin–orbit": -0.02}}, {"dissociative attachment": "e⁻ + Ga(NMe2) → Ga + NMe2⁻", "eV": {"ωB97M-V": 2.6, "PBE0-D3(BJ)": 2.61, "r²SCAN-D4": 2.58, "B2GP-PLYP-D3(BJ)": 2.74, "CCSD(T)": 2.67}, "agreement": "They agree on its sign, and span 0.16 eV (6% of ωB97M-V's).", "of_which_eV": {"zero-point": -0.17, "spin–orbit": -0.07}}, {"ion pair": "e⁻ + Ga(NMe2) → Ga⁺ + NMe2⁻ + e⁻", "eV": {"ωB97M-V": 8.51, "PBE0-D3(BJ)": 8.64, "r²SCAN-D4": 8.74, "B2GP-PLYP-D3(BJ)": 8.68, "CCSD(T)": 8.65}, "agreement": "They agree on its sign, and span 0.23 eV (3% of ωB97M-V's).", "of_which_eV": {"zero-point": -0.17, "spin–orbit": 0.0}}]}], "notes": ["In ωB97M-V the lowest dissociative ionisation here is e⁻ + Ga(NMe2) → Ga + NMe2⁺ (rearranged) + 2 e⁻, at 8.82 eV. It's the lowest in the other methods too.", "Of the thresholds given, the lowest whose ion keeps its own bonds is e⁻ + Ga(NMe2) → Ga⁺ + NMe2 + 2 e⁻, at 8.98 eV.", "In ωB97M-V the lowest dissociative attachment here is e⁻ + Ga(NMe2) → Ga + NMe2⁻, at 2.60 eV. Another is lower in r²SCAN-D4."]}, "structures": [{"species": "Ga(NMe2)", "spin": "singlet", "in_ωB97X-D3(BJ)": {"parts": [{"part": "Ga", "count": 1, "Hirshfeld_charge_e": 0.22}, {"part": "NMe2", "count": 1, "distances_Å": {"Ga–N": 1.869}, "Hirshfeld_charge_e": -0.22}], "zero_point_energy_eV": 2.216, "atoms_Å": "Ga 0.000 0.000 0.000; C -1.556 2.203 -1.127; N -0.277 1.731 -0.646; C 0.766 2.729 -0.715; H -1.508 2.517 -2.181; H -2.309 1.410 -1.054; H -1.922 3.062 -0.545; H 1.712 2.320 -0.341; H 0.527 3.615 -0.108; H 0.939 3.073 -1.745"}}, {"species": "Ga(NMe2)⁺", "spin": "doublet", "⟨S²⟩_in_ωB97M-V": 0.75, "starts_relaxed": {"by the learned potential": 10, "by DFT": 2}, "in_ωB97X-D3(BJ)": {"parts": [{"part": "Ga", "count": 1, "Hirshfeld_charge_e": 0.61, "Hirshfeld_spin": 0.03}, {"part": "NMe2", "count": 1, "distances_Å": {"Ga–N": 2.18}, "Hirshfeld_charge_e": 0.39, "Hirshfeld_spin": 0.97}], "zero_point_energy_eV": 2.16, "atoms_Å": "Ga 0.000 0.000 0.000; C -1.625 2.454 -1.215; N -0.337 2.019 -0.750; C 0.716 2.994 -0.812; H -1.554 2.785 -2.259; H -2.362 1.653 -1.138; H -1.961 3.318 -0.628; H 1.655 2.585 -0.436; H 0.442 3.879 -0.224; H 0.854 3.330 -1.848"}}], "run_times": ["ωB97X-D3(BJ) relaxations of a neutral species, with its vibrations, and its single points in four functionals and with spin–orbit coupling, and its ions at that structure, its Hartree–Fock orbitals and its dipole in small fields, in PySCF, 3 runs (1 to 10 atoms): 36 to 524 s each on 4 vCPUs (AMD EPYC).", "CCSD(T) in a quadruple-zeta basis, in PySCF, 3 runs (10 atoms): 179 to 372 s each on 8 vCPUs (AMD EPYC, Intel Xeon).", "search over the ions' shapes, conformers and spins, with the learned potential OrbMol-v2, 2 runs (9 to 10 atoms): 18 to 78 s each on 4 vCPUs (AMD EPYC).", "ωB97X-D3(BJ) relaxations of a cation, with its vibrations, and its single points in four functionals and with spin–orbit coupling, in PySCF, 3 runs (1 to 10 atoms): 10 to 525 s each on 4 vCPUs (AMD EPYC, Intel Xeon).", "ωB97X-D3(BJ) relaxations of an anion, in PySCF (10 atoms): 636 s on 4 vCPUs (AMD EPYC).", "CCSD(T) in a quadruple-zeta basis, in PySCF, 6 runs (1 to 9 atoms): 9 to 250 s each on 4 vCPUs (AMD EPYC, Intel Xeon).", "ωB97X-D3(BJ) relaxations of an anion, with its vibrations, and its single points in four functionals and with spin–orbit coupling, in PySCF, 2 runs (1 to 9 atoms): 19 to 236 s each on 4 vCPUs (AMD EPYC)."]}